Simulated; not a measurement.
{"series": "Knocking O off fluorinated monoclinic HfO₂(-111), with 18.3 F per nm², from atom 108", "what_changes": "the kick's angle from the normal, at one azimuth", "about": "These values are gathered from the members' own records, and the series may have further members that aren't given here. A pair of members is compared in the methods that have both. The methods disagree on it if two put it in opposite orders, each by more than any stated margin, and it's otherwise too close to tell if one is within that margin. Signs are counted likewise. A percentage is null where the mean size is within the margin. Agreement between methods doesn't show that they're right.", "quantities": [{"quantity": "the least kick that takes it off, in eV", "methods_and_checks": ["Molecular dynamics in r²SCAN in VASP, on few k-points, with each threshold found to within 3%. Where surfaces are compared, each has one site, chosen for its few bonds to the host, and beside a foreign atom if any is. It needn't be the easiest site. A group's atoms all get the same velocity, and the threshold for a recoil of just one of them could be quite different. A sample was searched again in other functionals. Three thresholds in r²SCAN were checked against electron-beam damage. A threshold's largest part is the energy to free an atom, which was checked by 24 elements' cohesive energies, without zero-point or spin–orbit terms. In r²SCAN those are a mean of 0.36 eV (6%) off, and the differences between elements 0.51 eV (25%), of which 94% have the right sign. The three thresholds meet the marks that were set beforehand, and those differences miss theirs, of 20%. Neither check has a surface of this sort, so it's unchecked."], "members": [{"member": "0°", "r²SCAN": 11.1}, {"member": "25°", "r²SCAN": 11.3}, {"member": "50°", "note": "Its own record lists doubts.", "r²SCAN": 14.0}]}, {"quantity": "the frozen removal energy, in eV", "methods_and_checks": ["In VASP, on few k-points. The energy to take the kicked atoms far away with every atom frozen, theirs and the slab's, as single points on the r²SCAN structure. The slab and the free atoms are each neutral, and each the lowest that a few starting spins led to. The other methods start from r²SCAN's electronic states, and only rVV10 has long-range dispersion. Nothing relaxes, so it's more than a desorption energy. It can't be measured."], "members": [{"member": "0°", "r²SCAN": 9.9, "r²SCAN+rVV10": 10.01, "PBEsol": 10.17, "RPBE": 9.03, "HSE06": 9.54}, {"member": "25°", "r²SCAN": 9.9, "r²SCAN+rVV10": 10.01, "PBEsol": 10.17, "RPBE": 9.03, "HSE06": 9.54}, {"member": "50°", "note": "Its own record lists doubts.", "r²SCAN": 9.9, "r²SCAN+rVV10": 10.01, "PBEsol": 10.17, "RPBE": 9.03, "HSE06": 9.54}], "agreement": {"margin": 0.1, "all methods": {"on_each_member's_sign": {"agree": 3, "disagree": 0}, "on_each_pair's_order": {"agree": 0, "disagree": 0, "too_close_to_tell": 3}}, "r²SCAN+rVV10 against r²SCAN": {"on_each_member's_sign": {"agree": 3, "disagree": 0}, "on_each_pair's_order": {"agree": 0, "disagree": 0, "too_close_to_tell": 3}, "mean_difference": 0.11, "mean_absolute_difference_as_percent_of_the_mean_size": 1.1, "mean_absolute_difference_in_changes_between_members_as_percent_of_their_mean_size": null}, "PBEsol against r²SCAN": {"on_each_member's_sign": {"agree": 3, "disagree": 0}, "on_each_pair's_order": {"agree": 0, "disagree": 0, "too_close_to_tell": 3}, "mean_difference": 0.27, "mean_absolute_difference_as_percent_of_the_mean_size": 2.7, "mean_absolute_difference_in_changes_between_members_as_percent_of_their_mean_size": null}, "RPBE against r²SCAN": {"on_each_member's_sign": {"agree": 3, "disagree": 0}, "on_each_pair's_order": {"agree": 0, "disagree": 0, "too_close_to_tell": 3}, "mean_difference": -0.87, "mean_absolute_difference_as_percent_of_the_mean_size": 8.8, "mean_absolute_difference_in_changes_between_members_as_percent_of_their_mean_size": null}, "HSE06 against r²SCAN": {"on_each_member's_sign": {"agree": 3, "disagree": 0}, "on_each_pair's_order": {"agree": 0, "disagree": 0, "too_close_to_tell": 3}, "mean_difference": -0.36, "mean_absolute_difference_as_percent_of_the_mean_size": 3.6, "mean_absolute_difference_in_changes_between_members_as_percent_of_their_mean_size": null}}}]}